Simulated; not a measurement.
{"formula": "Sc6WO12", "space_group": "R-3", "property": "point defect", "of": {"defect": "Sc on W's site"}, "method": {"name": "DD-RSH-CAM supercell at one k-point, with the atoms held where r²SCAN left them after a search in PBEsol, and corrected for its size", "program": "VASP 6.6.1, with our DFT code for the band gap and the permittivities, and pydefect 0.10.1 for the correction", "known_error": "This sort of defect wasn't checked systematically, but donors' levels deeper than 0.1 eV were 0.4 eV from measured ones on average, and anion vacancies' 0.2 eV."}, "notes": ["Charges from +1 to −3 were calculated, in a supercell of 114 atoms whose images lie 11.1 Å apart. There, at one mean-value k-point, away from Γ, VASP relaxed 16 defect structures with PBEsol, and then, with r²SCAN, the best at each charge that the defect held. A relaxation stops, often at its first step in the second functional, once it is predicted to gain under 4 meV more in the first or 8 meV in the second, and that gain is counted. One that runs out of steps may have up to 50 meV left. The size correction (after Kumagai and Oba) uses a static permittivity of 23 to 34 by axis.", "Where Sc has a partly filled d or f shell, its levels are less sure, since its structures and spins are r²SCAN's, and a hybrid too can misplace such a shell.", "The remaining notes are on the crystal's structure and ground state.", "In a wide-gap oxide of Ti, V, Nb, Ta, Mo or W, the gap in r²SCAN is typically 0 to 15% below the measured edge of absorption, by our tests."], "caution": "Some of these results are doubtful; see the notes after them.", "structure": {"cell": {"a": 9.242, "c": 8.728}, "sites": [["Sc", "18f", 0.0331, 0.2498, 0.639], ["W", "3a", 0, 0, 0], ["O", "18f", 0.0243, 0.1848, 0.8796], ["O", "18f", 0.0242, 0.2169, 0.3945]], "relaxed_in": "r²SCAN", "starting_structure": "a calculated one from the Materials Cloud three-dimensional crystals database, as copied in the data set Massive Atomic Diversity"}, "values": {"host_band_gap_eV": 5.66, "stable_charges": null, "transition_levels": [{"charges": "+1/0", "above_valence_band_eV": 1.96, "below_conduction_band_eV": 3.69}, {"charges": "0/-1", "above_valence_band_eV": null, "below_conduction_band_eV": null}, {"charges": "-1/-3", "above_valence_band_eV": null, "below_conduction_band_eV": null}]}, "ground_state": {"method": "r²SCAN", "program": "our DFT code", "energy_above_hull_meV_per_atom": 0, "magnetic_order": "none"}, "notes_on_the_results": {"notes": ["VASP then ran DD-RSH-CAM on six of the defect's structures and on the perfect cell, with the atoms held. Those are the states that were stable in r²SCAN or might become so, and the hybrid hasn't tested any other charge. The valence-band top is the perfect cell's highest level, moved by r²SCAN's step from its k-point to the true top, and the gap of 5.7 eV is DD-RSH-CAM's by our DFT code. These values leave out spin–orbit coupling, which narrows the ground state's gap by 0.07 eV. DD-RSH-CAM's share of exact exchange falls from 100% at short range to 21% at long range, which is the inverse of the crystal's electronic permittivity, and is half way between at 0.3 Å. Where a band edge is made of d levels whose shell isn't full, DD-RSH-CAM's gap can be far too wide: by 1 to 3 eV in the monoxides from MnO to NiO (Liu et al., 2020, J. Phys.: Condens. Matter 32, 015502). In our tests it is 0.7 eV too wide in TiO₂, whose shell is empty, and in LiCoO₂, whose cobalt has no moment, it is 6.5 eV where HSE06 gives 4.2.", "The study in r²SCAN has these doubts. The closed shell at a charge of −1 came out unstable beside a stable open one, from whose structure it wasn't started. So a lower form or spin of it may have been missed, and its energy and levels aren't settled. By this method a hole also traps itself in the perfect crystal, by 0.60 eV, so no more than the rest of its depth binds it to the defect. The hybrid ran only on its structures, so a level beside a charge of −1 isn't settled here either.", "As the Fermi level rises through the gap, the defect's charge seems to go from +1 to 0, then −1, then −3. (+1/0) lies 1.96 eV above the valence-band top and 3.69 eV below the conduction-band bottom. (0/−1) isn't settled, and came out 1.99 eV above the valence-band top and 3.67 eV below the conduction-band bottom. (−1/−3) isn't settled, and came out 2.08 eV above the valence-band top and 3.58 eV below the conduction-band bottom. It takes more than one electron at once (negative U), and there the charge −2 lies 0.13 eV higher.", "Counting from the valence-band top, the study from r²SCAN's energies, in HSE06's gap of 4.7 eV, has (+1/0) at 1.05 eV; (0/−2) unsettled at 1.16 eV; (−2/−3) at 1.19 eV. That puts (+1/0) 3.61 eV and (−2/−3) 3.47 eV below HSE06's conduction-band bottom. That study's energy at a charge of −2 isn't plain r²SCAN's, whose self-interaction tends to spread a carrier. The trapped hole's energy is taken from its orbital, as calculated in the same structure without that carrier. Not all of that study's levels are settled.", "At a charge of −3, it has 6 O at 2.09 Å, where W had 6 O at 1.92 Å. At a charge of −1, it has 6 O at 1.97 to 2.21 Å, where W had 6 O at 1.92 Å, and lies 0.3 Å off the site, and one O atom has moved 1.4 Å off its site. At a charge of 0, with one unpaired electron and 62% of the atoms' spin on one O, it has 6 O at 1.94 to 2.24 Å, where W had 6 O at 1.92 Å, and lies 0.3 Å off the site, and one O atom has moved 1.5 Å off its site. At a charge of +1, it has 6 O at 1.91 to 2.22 Å, where W had 6 O at 1.92 Å, and lies 0.4 Å off the site, and one O atom has moved 1.7 Å off its site.", "At a charge of +1, DD-RSH-CAM leaves a force of 1.5 eV/Å, net of any in the perfect cell, on an atom, so that state might gain up to some tenths of an eV by relaxing. With self-interaction taken out, the study in r²SCAN traps a hole 1.19 eV from the valence-band top, at a charge of −2. Methods can differ by half an eV or more on such a carrier, even on one structure.", "This Sc has no valence electron left to give once the defect's charge is −3, so at −1 and +1 the further holes are on the host's atoms, some of which may have formed a new bond. Only the nearest neighbours are listed, so longer bonds may be left out."]}, "run_times": {"this_property": ["Our DFT code, r²SCAN DFPT permittivity and Born charges with their ground state (19 atoms, 54 k-points, further k-points of its own for the field's response): 11 s on 16 vCPUs (AMD EPYC).", "Our DFT code, RPA@r²SCAN dielectric matrix at one q-point with its ground state (19 atoms, 4 k-points, 898 empty bands, 150 eV screening cutoff): 18 s on 16 vCPUs (AMD EPYC).", "Our DFT code, DD-RSH-CAM single point (19 atoms, 3×3×3 k-mesh): 25 s on 16 vCPUs (AMD EPYC).", "Our DFT code, DD-RSH-CAM's screened stand-in single point with band energies (19 atoms, 3×3×3 k-mesh, bands at 6 k-points): 78 s on 16 vCPUs (AMD EPYC).", "Our DFT code, HSE06 single point with band energies (19 atoms, 3×3×3 k-mesh, bands at 6 k-points): 71 s on 16 vCPUs (AMD EPYC).", "Our DFT code, r²SCAN single point with band energies (19 atoms, 100 k-points, bands at 4 k-points): 12 s on 4 vCPUs (AMD EPYC).", "Our DFT code, r²SCAN DFPT Γ-point phonons, permittivity and Born charges with their ground state (19 atoms, 54 k-points, further k-points of its own for the field's response): 31 s on 16 vCPUs (AMD EPYC).", "pydefect, finite-size charge corrections, 29 runs: 2 to 10 s each on 4 vCPUs, summing to 96 s.", "Its runs, timed or not, include those on the perfect crystal, and the semilocal search for the defect's structures."]}}